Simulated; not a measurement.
{"property": "adsorption energy beyond DFT", "adsorbate": "SiMe3(OMe)", "adsorbate_name": "methoxytrimethylsilane", "adsorbate_formula": "C4H12OSi", "surface": "TiN(111), with a full layer of O in the places of the next N", "series": ["Adsorption of trimethylsilyl compounds, Me3SiX, on TiN(111), with a full layer of O in the places of the next N, changing the group X", "Adsorption of SiMe3(OMe) on TiN(111), changing how the surface is ended"], "definition": "The energy of the slab with one adsorbate, less those of the relaxed clean slab and the free adsorbate, so that a negative one means binding. It has no zero-point, thermal or spin–orbit term.", "slab": "The slab was cut from the bulk crystal, with 7 atomic layers, of which 4 are Ti. The lowest 3 are held at the bulk's places. A held layer of O covers its back. Its cell has 48 Ti, 36 N and 24 O, and one adsorbate on one side, which is 1.08 per nm².", "structures": "A value beyond DFT is from single points on r²SCAN+rVV10's lattice and structures, and not at its own minimum. The structure with the adsorbate is the lowest found in which it stays whole, from poses that learned potentials proposed. Its O is bonded to 1 Ti of the surface. Within the slab 3 Ti–N bonds opened.", "methods": {"RPA": "Exact exchange and the RPA's correlation on PBEsol's orbitals, with PAW, cutoffs of 570 eV for the orbitals and 200 eV for the response, and the DFT code's own corrections for that cutoff and for the mesh. It takes the whole slab, without spin, in a cell 28 Å high, with a shifted 2×2 mesh, and the free adsorbate in a box. The slab has Fermi–Dirac smearing of 0.1 eV.", "the functionals": "Plane-wave PAW DFT, with a dipole correction and Gaussian smearing of 0.2 eV, extrapolated to none. r²SCAN+rVV10 relaxed the slabs at a cutoff of 570 eV with a shifted 2×2 mesh, and their energies are single points with a shifted 3×3 mesh. rev-vdW-DF2 and vdW-DF2 each relaxed the lowest structure and its references again, with no search of its own (so a looser form may be lower in it) and with the slab scaled to its own lattice, at 510 eV (570 for vdW-DF2). The free adsorbate is in a box, at Γ with 0.01 eV of smearing, relaxed from a conformer that the learned potential OrbMol chose. The DFT code's cutoffs are the middle of a smooth edge, and its single points have its search for lower electronic states. The slab's runs have no spin."}, "known_errors": {"beyond DFT": "This sort of face and adsorbate is unchecked against measurements. In tests of convergence alone, a finer mesh or a higher response cutoff moved the RPA by 0.01 eV (1%) on average.", "the functionals": "This sort of face wasn't checked against measurements. On others r²SCAN+rVV10 mostly bound small adsorbates too strongly, with mean errors of 23% for atoms, radicals and CO on bare metals, 31% for other molecules there and 41% on bare conducting compounds. Against the RPA on its own structures, on Cu, Ru, Mo and TiN, r²SCAN+rVV10 bound molecules more strongly by 0.42 eV on average (44%, in 38 cases), and atoms and radicals by 0.45 eV (12%, in 17). rev-vdW-DF2 did so by 21% and 13%. In 70 random cases, two searches that were at least as thorough as this one differed by over 0.05 eV in five (by up to 1.2 eV, or about 50%), and in a sixth only one of them found a minimum with the molecule whole. So a lower structure is missed in a few per cent or more. In 25 cases, 1.3 to 2 times the area moved the energy by 0.02 eV on average (1%), and 0.19 at most. On ten metallic faces two more held layers moved CO's and O's energies by 0.06 eV on average (2%), and by 0.13 at most."}, "notes": ["The full, ordered layer is an idealised ending."], "adsorption_energy_eV": {"RPA": -0.69, "r²SCAN+rVV10": -0.86, "rev-vdW-DF2": -0.74, "vdW-DF2": -1.35}, "agreement": "All the methods agree on the sign.", "structure": {"about": "In Å, from the slab's nearest atom, with z along the outward normal.", "cell_ang": [[10.347, 0.0, 0.0], [-5.174, 8.961, 0.0], [0.0, 0.0, 30.0]], "adsorbate": ["Si -0.58 1.33 3.01", "C 0.46 2.83 2.69", "H 0.19 3.62 3.40", "H 0.30 3.23 1.69", "H 1.53 2.62 2.80", "C -2.35 1.51 2.55", "H -2.83 0.54 2.36", "H -2.89 1.99 3.37", "H -2.50 2.12 1.65", "C -0.38 0.72 4.75", "H -0.80 1.47 5.43", "H 0.66 0.56 5.04", "H -0.93 -0.21 4.93", "C 1.02 -0.92 2.50", "O 0.05 0.05 2.01", "H 1.98 -0.43 2.65", "H 1.13 -1.70 1.74", "H 0.64 -1.36 3.42"], "nearest_atoms_of_the_slab": ["Ti 0.00 0.00 0.00", "O -3.44 2.99 -0.48", "O 1.73 2.99 -0.47", "O 1.73 -2.99 -0.46", "O -0.88 1.54 -0.33", "O -0.86 4.48 -0.48", "O 1.77 0.00 -0.34", "O -0.88 -1.54 -0.34", "O -3.45 -0.01 -0.46", "Ti 0.03 2.97 -1.52", "Ti -2.57 1.46 -1.51", "Ti 2.56 -1.50 -1.51", "Ti 0.03 -2.97 -1.51", "O 1.72 5.95 -0.48", "Ti -2.57 4.49 -1.35", "O 4.33 -1.50 -0.48", "N 0.89 1.52 -2.68", "N -1.76 -0.01 -2.68", "N 0.89 -1.54 -2.68"]}, "run_times": ["the RPA on PBEsol's orbitals, in the DFT code (126 atoms): 258 s on one H100.", "the RPA on PBEsol's orbitals, in the DFT code (108 atoms): 216 s on one H200.", "the RPA on PBEsol's orbitals, for the free adsorbate, in the DFT code (18 atoms): 50 s on one H100."]}